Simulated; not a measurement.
{"material": "GaN with Sc on 8.33% of the cation sites, as a (0001) film at -1% biaxial strain", "series": ["GaN with 4 Sc on cation sites, in a cell of 48 formula units, as a film: the strain changes", "GaN with 4 X on cation sites, in a cell of 48 formula units, as a film at -1% strain: the element X changes", "GaN with n Sc on cation sites, in a cell of 48 formula units, as a film at -1% strain: the number n changes"], "method": "Plane-wave PAW DFT in our DFT code, with static nuclei, in a neutral periodic cell of 48 formula units, Ga44Sc4N48. Structures were searched with the learned potential PET-MAD, which also proposed the steps, and relaxed on r²SCAN+rVV10's forces at the k-point (¼, ¼, ¼). Values in r²SCAN, PBEsol and LDA are each relaxed again in that functional, on its own lattice, and HSE06's are single points on the r²SCAN+rVV10 structures. Energies, gaps and charges are taken on four k-points that include Γ, after a search for lower electronic states, which also tries spin in the main method, and in the others if the gap is narrow. A gap is between the last filled and the first empty level there, a defect's included. The smooth cutoff is centred at 570 eV, or 510 eV in HSE06. The film is a bulk cell with no surfaces, whose plane is held at this strain from the same composition's stress-free wurtzite phase (positive is tensile). Its height is free. The cations are in one fixed quasi-random arrangement. Coordinations are Hoppe's effective ones, with their weighted bond lengths. The layered structure is the wurtzite's own cell, relaxed with each column's mean buckling held at zero, so it needn't be a minimum. Two cells' levels are lined up by the mean electrostatic potential at their N atoms. There is no vibrational, surface or interface energy.", "known_errors": ["The checks against measurements give mean differences, for r²SCAN+rVV10 unless another method is named. Our marks were set beforehand. A value's is in brackets, and changes between compositions or stresses have to be within 50% of their size, with 80% going the right way.", "The lattice constant a, against AlScN and GaScN films: 0.8% off on 13 values (mark 1%); the changes are 31% off; 9 of 9 go the right way. This met our marks.", "The ratio c/a, against AlScN, AlBN, GaScN and ZnMgO films: 0.9% off on 20 values (mark 1.5%); the changes are 33% off; 12 of 12 go the right way. This met our marks.", "The HSE06 gap, against AlScN, AlBN, AlYN and ZnMgO films: 12% off on 13 values (mark 10%); the changes are 39% off; 7 of 8 go the right way. This missed our marks.", "The dopant's share past which rock salt is lower than wurtzite, against where it first appears in films: 33% off on 4 values (mark 25%). This missed our marks. It's 49% against 35 to 40% in AlScN, 37% against 58% in ZnMgO, and 19% against 30% in AlCrN.", "Other dopants weren't checked, nor the effects of vacancies or strain.", "VASP's r²SCAN+rVV10 differs by 1% on 7 energies (of 339 meV per formula unit on average).", "In undoped crystals, on 33 energies (of 350 meV per formula unit on average), the differences from the RPA are 3% for r²SCAN+rVV10, 5% for r²SCAN, 9% for PBEsol, 6% for LDA and 4% for HSE06.", "A doped cell's stress-free phases are searched twice, the second time harder. So a lower form may remain.", "Another quasi-random arrangement of the dopants changed 36 energies between phases by 5% on average, and 27 meV per formula unit at most."], "energy_over_the_wurtzite_phase_meV_per_formula_unit": {"layered hexagonal (held flat)": {"r²SCAN+rVV10": 570.0, "r²SCAN": 557.5, "PBEsol": 541.5, "LDA": 569.8, "HSE06": 565.8, "methods_agree_on_the_sign": "yes"}}, "lowest_of_these": {"r²SCAN+rVV10": "wurtzite", "r²SCAN": "wurtzite", "PBEsol": "wurtzite", "LDA": "wurtzite", "HSE06": "wurtzite"}, "changes": {"from": "GaN with Sc on 8.33% of the cation sites, as a (0001) film at 0% biaxial strain", "the layered hexagonal (held flat) phase's energy over the wurtzite phase's, in meV per formula unit": {"r²SCAN+rVV10": 55.6, "r²SCAN": 49.7, "PBEsol": 52.9, "LDA": 57.6, "HSE06": 50.8, "methods_agree_on_the_sign": "yes"}, "the wurtzite phase's gap, in eV": {"r²SCAN+rVV10": 0.07, "r²SCAN": 0.07, "PBEsol": 0.05, "LDA": 0.04, "HSE06": 0.08, "methods_agree_on_the_sign": "yes"}, "the wurtzite phase's last filled and first empty levels, in eV": {"HSE06": [-0.01, 0.07]}}, "phases": {"wurtzite": {"search": "PET-MAD relaxed 17 starts, of which 17 kept this phase, and r²SCAN+rVV10 refined 1.", "r²SCAN+rVV10": {"a_A": 3.173, "c_A": 5.22, "c_over_a": 1.645, "mean_u": 0.3754, "least_and_most_buckling_of_a_column_A": [0.59, 0.68], "volume_per_cation_site_A3": 22.76, "by_element": {"Ga": {"coordination": 4.0, "bond_A": 1.939, "bader_charge_e": 1.66}, "Sc": {"coordination": 4.0, "bond_A": 2.053, "bader_charge_e": 1.89}, "N": {"coordination": 4.0, "bond_A": 1.946, "bader_charge_e": -1.68}}, "mean_stress_in_the_plane_GPa": -4.3}, "r²SCAN": {"a_A": 3.18, "c_A": 5.23}, "PBEsol": {"a_A": 3.178, "c_A": 5.229}, "LDA": {"a_A": 3.148, "c_A": 5.184}, "gap_eV": {"r²SCAN+rVV10": 2.63, "r²SCAN": 2.63, "PBEsol": 2.15, "LDA": 2.38, "HSE06": 3.51}}, "layered hexagonal (held flat)": {"r²SCAN+rVV10": {"a_A": 3.173, "c_A": 5.151, "c_over_a": 1.623, "mean_u": 0.5, "least_and_most_buckling_of_a_column_A": [0.0, 0.0], "volume_per_cation_site_A3": 22.46, "by_element": {"Ga": {"coordination": 3.0, "bond_A": 1.826, "bader_charge_e": 1.69}, "Sc": {"coordination": 4.1, "bond_A": 2.032, "bader_charge_e": 1.89}, "N": {"coordination": 3.0, "bond_A": 1.836, "bader_charge_e": -1.71}}, "mean_stress_in_the_plane_GPa": -24.5}, "r²SCAN": {"a_A": 3.18, "c_A": 5.245}, "PBEsol": {"a_A": 3.178, "c_A": 5.16}, "LDA": {"a_A": 3.148, "c_A": 5.09}, "gap_eV": {"r²SCAN+rVV10": 2.63, "r²SCAN": 2.59, "PBEsol": 2.13, "LDA": 2.41, "HSE06": 3.46}, "last_filled_and_first_empty_levels'_shifts_from_the_wurtzite_phase_eV": {"HSE06": [0.24, 0.2]}}}, "r²SCAN+rVV10_structure_of_the_wurtzite_phase": {"cell_A": [[9.52, 0.0, 0.0], [0.0, 10.993, 0.0], [0.0, 0.0, 10.439]], "fractional_positions": {"Ga": "0.9995 0.0010 0.0002; 0.1658 0.2501 0.9995; 0.0008 0.1668 0.2504; 0.1628 0.4159 0.2482; 0.9971 0.9998 0.5003; 0.1633 0.2508 0.5001; 0.9999 0.1669 0.7498; 0.1648 0.4172 0.7521; 0.9991 0.5003 0.0000; 0.1654 0.7497 0.0001; 0.0013 0.6668 0.2502; 0.1634 0.9159 0.2478; 0.9966 0.4991 0.5006; 0.1628 0.7515 0.5000; 0.0003 0.6660 0.7498; 0.1645 0.9164 0.7531; 0.3327 0.0000 0.0011; 0.5003 0.2484 0.0025; 0.3313 0.1690 0.2484; 0.5024 0.4125 0.2492; 0.5032 0.2475 0.4978; 0.3321 0.1641 0.7519; 0.3323 0.5007 0.0044; 0.4981 0.7512 0.9975; 0.3311 0.6713 0.2486; 0.5006 0.9183 0.2477; 0.5027 0.7518 0.5027; 0.3307 0.6689 0.7513; 0.5006 0.9171 0.7525; 0.6676 0.0002 0.0000; 0.8336 0.2494 0.0000; 0.6680 0.1655 0.2500; 0.8349 0.4134 0.2502; 0.6705 0.9989 0.5000; 0.8335 0.2494 0.4999; 0.6680 0.1633 0.7496; 0.8362 0.4160 0.7506; 0.6679 0.4982 0.0006; 0.8360 0.7516 0.9983; 0.8359 0.9189 0.2499; 0.6720 0.4996 0.5015; 0.8344 0.7504 0.5025; 0.6693 0.6686 0.7508; 0.8348 0.9173 0.7506", "Sc": "0.3331 0.0000 0.4973; 0.5004 0.4150 0.7502; 0.3313 0.5018 0.4922; 0.6668 0.6675 0.2480", "N": "0.0003 0.0024 0.1864; 0.1653 0.2506 0.1856; 0.9989 0.1653 0.4378; 0.1544 0.4128 0.4331; 0.0002 0.0009 0.6877; 0.1669 0.2503 0.6883; 0.9999 0.1669 0.9367; 0.1662 0.4171 0.9397; 0.9983 0.5007 0.1865; 0.1649 0.7498 0.1861; 0.9986 0.6649 0.4380; 0.1557 0.9139 0.4333; 0.0002 0.4996 0.6878; 0.1648 0.7516 0.6877; 0.0002 0.6660 0.9363; 0.1655 0.9165 0.9400; 0.3315 0.0012 0.1899; 0.5004 0.2466 0.1884; 0.3318 0.1767 0.4336; 0.5114 0.4126 0.4367; 0.3317 0.9976 0.6958; 0.5001 0.2387 0.6838; 0.3329 0.1669 0.9392; 0.4985 0.4162 0.9479; 0.3332 0.5006 0.1940; 0.4915 0.7552 0.1819; 0.3332 0.6798 0.4343; 0.5108 0.9139 0.4336; 0.3252 0.5046 0.6894; 0.4999 0.7503 0.6905; 0.3319 0.6666 0.9384; 0.5004 0.9181 0.9388; 0.6682 0.9999 0.1865; 0.8346 0.2481 0.1872; 0.6693 0.1643 0.4368; 0.8340 0.4148 0.4370; 0.6680 0.9976 0.6875; 0.8331 0.2495 0.6874; 0.6668 0.1666 0.9372; 0.8340 0.4156 0.9372; 0.6686 0.4910 0.1855; 0.8429 0.7555 0.1838; 0.6679 0.6663 0.4461; 0.8341 0.9155 0.4372; 0.6763 0.5040 0.6872; 0.8356 0.7517 0.6894; 0.6672 0.6667 0.9399; 0.8338 0.9178 0.9369"}}, "run_times": ["one phase's search with PET-MAD, and its r²SCAN+rVV10 relaxations in our DFT code (96 atoms): 119 s on 4 vCPUs (AMD EPYC).", "one phase's search with PET-MAD, and its r²SCAN+rVV10 relaxations in our DFT code (96 atoms): 130 s on 8 vCPUs (AMD EPYC).", "one phase's r²SCAN+rVV10 relaxations in our DFT code as a clamped film, with starts and steps from PET-MAD (96 atoms): 119 s on 8 vCPUs (AMD EPYC).", "one route's r²SCAN+rVV10 relaxations and elastic bands in our DFT code, with starts and steps from PET-MAD (96 atoms): 1,894 s on 8 vCPUs (Intel Xeon).", "r²SCAN+rVV10 single points in our DFT code, with a search for lower electronic states and Bader charges (96 atoms): 1,326 s on 8 vCPUs (Intel Xeon).", "the phases, bands and saddle relaxed again in r²SCAN, in our DFT code, with steps from PET-MAD (96 atoms): 1,170 s on 8 vCPUs (Intel Xeon).", "r²SCAN single points in our DFT code, with a search for lower electronic states (96 atoms): 569 s on 8 vCPUs (Intel Xeon).", "the phases, bands and saddle relaxed again in PBEsol, in our DFT code, with steps from PET-MAD (96 atoms): 803 s on 8 vCPUs (Intel Xeon).", "PBEsol single points in our DFT code, with a search for lower electronic states (96 atoms): 103 s on 8 vCPUs (Intel Xeon).", "the phases, bands and saddle relaxed again in LDA, in our DFT code, with steps from PET-MAD (96 atoms): 934 s on 8 vCPUs (Intel Xeon).", "LDA single points in our DFT code, with a search for lower electronic states (96 atoms): 130 s on 8 vCPUs (Intel Xeon).", "HSE06 single points in our DFT code, with a search for lower electronic states (96 atoms): 2,266 s on 16 vCPUs (Intel Xeon)."]}